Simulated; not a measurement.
{"formula": "CaCoN3", "space_group": "C2/m", "property": "altermagnetism and spin splitting", "method": {"name": "r²SCAN", "program": "dft", "known_error": "Its classing of a given order agreed with a second analysis for all 137 antiferromagnets in our tests, so it is as sure as the calculated order and structure."}, "notes": ["The remaining notes are on the crystal's structure and ground state.", "r²SCAN can choose the wrong magnetic order, or give one to a crystal that really has none."], "caution": "The crystal's structure or ground state is in some doubt; see the notes after the results.", "structure": {"cell": {"a": 11.216, "b": 3.69, "c": 7.451, "beta": 107.27}, "sites": [["Ca", "4i", 0.1752, 0, 0.3034], ["Co", "4i", 0.4557, 0, 0.3474], ["N", "4i", 0.3524, 0, 0.9481], ["N", "4i", 0.3769, 0, 0.5298], ["N", "4i", 0.3906, 0, 0.1108]], "relaxed_in": "r²SCAN", "starting_structure": "a calculated one from the Open Quantum Materials Database"}, "values": {"is_altermagnet": false, "largest_spin_moment_within_a_sphere_μB": 1.19}, "ground_state": {"method": "r²SCAN", "program": "dft", "energy_above_hull_meV_per_atom": 29, "magnetic_order": "antiferromagnetic"}, "notes_on_the_results": {"notes": ["In the calculated order, spins are opposed in all of the Co–Co pairs at 2.19 Å. The real crystal's pattern can be another.", "It isn't an altermagnet, since a translation takes one spin's atoms to the other's, which makes the two spins' bands the same at every k-point. None of the orders that were searched is one.", "The remaining notes are on the crystal's structure and ground state.", "Without a U, the gap in r²SCAN of a compound with moments on an open d shell can be several times too narrow."]}}